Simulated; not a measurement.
{"formula": "U2Fe12P7", "space_group": "P-6", "property": "a calculation that gave no result", "of": {"calculation": "small strains"}, "method": {"name": "small strains, for the crystal as relaxed in r²SCAN", "program": "The DFT code for the ground state"}, "notes": ["The remaining notes are on the crystal's structure and ground state.", "r²SCAN puts the magnetic metals Cr, Fe and Co too low in energy beside many of their compounds, so one that has been made can seem unstable, most of all where that element is among its competing phases.", "A partly filled 5f shell has several states in r²SCAN, and a calculation can end in one that is up to 0.1 eV per atom above the lowest, with another gap and another ranking of the magnetic orders. In our tests, r²SCAN's volumes for metals with moments on uranium ran from 4% too small to 7% too large.", "DFT can miss strong correlation in the 5f bands of uranium, so the real states at the Fermi level may be quite different.", "r²SCAN can give a metal moments that are too large, or that the real one lacks, and can choose the wrong order."], "caution": "The crystal's structure or ground state is in some doubt; see the notes after the results.", "structure": {"cell": {"a": 8.986, "c": 3.639}, "sites": [["U", "1a", 0, 0, 0], ["U", "1d", "1/3", "2/3", 0.5], ["Fe", "3j", 0.0992, 0.4, 0], ["Fe", "3j", 0.3907, 0.2077, 0], ["Fe", "3k", 0.0496, 0.7735, 0.5], ["Fe", "3k", 0.5475, 0.1131, 0.5], ["P", "1e", "2/3", "1/3", 0], ["P", "3j", 0.0732, 0.6377, 0], ["P", "3k", 0.2667, 0.0439, 0.5]], "relaxed_in": "r²SCAN", "starting_structure": "a calculated one from the Materials Project"}, "ground_state": {"method": "r²SCAN", "program": "dft", "energy_above_hull_meV_per_atom": 13, "magnetic_order": "ferrimagnetic", "kind_of_order_is_decided_in_this_method": false}, "notes_on_the_results": {"notes": ["A strained cell's calculation didn't finish.", "The remaining notes are on the crystal's structure and ground state.", "The ground state's moments on uranium are the spins alone, without the orbital moments that spin–orbit coupling brings. The real moments on uranium, and their order, may be quite different, and in many such metals they vanish.", "The magnetic order is undecided, since the lowest states are too close to rank with confidence."]}, "run_times": {"this_calculation": ["r²SCAN relaxation in a fixed cell for the elastic constants, 2 runs (21 atoms, 882 k-points, spin-polarised): 26 min (7 steps) and 31 min (6 steps) on 16 vCPUs (AMD EPYC).", "r²SCAN relaxation in a fixed cell for the elastic constants, with its SCF unconverged, 2 runs (21 atoms, 882 k-points, spin-polarised): 1.9 to 4.0 h each on 16 vCPUs (AMD EPYC).", "r²SCAN relaxation in a fixed cell for the elastic constants, unfinished (21 atoms, 882 k-points, spin-polarised): 8.7 h on 16 vCPUs (AMD EPYC).", "Together these used 248 vCPU-hours."]}}